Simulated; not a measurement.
{"formula": "Ca2EuBi2", "space_group": "P-3m1", "property": "magnetocrystalline anisotropy and orbital moments", "method": {"name": "r²SCAN with spin–orbit coupling, in the projected form, by second variation, and then self-consistently", "program": "dft", "known_error": "On insulators of Gd and Eu in our tests, the results that passed our checks missed the measured anisotropy by up to 0.4 meV for each such atom. r²SCAN has no unique form for spins that can tilt. On 60 random magnets with small cells, in the DFT code but with older PAW data and coarser k-meshes, the spin–orbit part in its multicollinear form, which we trust less, differed from the projected form's by a median of 21%, and had the other sign for 6."}, "notes": ["These values belong to the calculated collinear order, which may well not be the real one, and another order would have others.", "A half-filled f shell has next to no orbital moment, so its own anisotropy is small. In our tests on gadolinium and on compounds of it and of europium, the results that passed our checks missed the measured anisotropy by up to 0.4 meV for each such atom in insulators, in r²SCAN, and by up to 1.8 in metals, in PBEsol. Semilocal functionals put europium's filled f levels too high, so where they come near the Fermi level the miss can be larger. In our tests on its compounds they mostly came so near that no result passed them.", "The anisotropy is for 0 K, and includes the dipolar energy. We haven't tested the orbital moments against measurements.", "The remaining notes are on the crystal's structure and ground state.", "r²SCAN can make the volume of a compound of divalent Eu 5% too small.", "r²SCAN puts europium's filled 4f states too high, so the real gap may be much wider than r²SCAN's.", "The ground state's two gaps alone don't show whether spin–orbit coupling has inverted the bands.", "With spin–orbit coupling a gap in r²SCAN+rVV10 is usually too narrow, unless the bands are inverted, so it needn't be nearer the real one than the gap without.", "r²SCAN+rVV10 can choose the wrong magnetic order, or give one to a crystal that really has none."], "caution": "The crystal's structure or ground state is in some doubt; see the notes after the results.", "structure": {"cell": {"a": 5.181, "c": 7.857}, "sites": [["Ca", "2d", "1/3", "2/3", 0.3506], ["Eu", "1a", 0, 0, 0], ["Bi", "2d", "1/3", "2/3", 0.7716]], "relaxed_in": "r²SCAN+rVV10", "starting_structure": "a guess, made by putting other elements into another crystal's structure, and relaxing or resizing it with learned potentials"}, "values": {"anisotropy_constant_MJ_per_m3": -0.41, "anisotropy_energy_meV_per_magnetic_atom": -0.47, "easy_plane_at_right_angles_to": "c", "direction_is_clear_of_the_known_error": true, "orbital_moments_μB": {"spins along c": {"Eu": -0.037, "Bi": 0.006}, "spins along a": {"Eu": -0.041, "Bi": 0.006}}}, "ground_state": {"method": "r²SCAN+rVV10", "program": "dft", "energy_above_hull_meV_per_atom": 32, "magnetic_order": "antiferromagnetic", "kind_of_order_is_decided_in_this_method": false}, "notes_on_the_results": {"notes": ["In the calculated order, spins are parallel out to 5.18 Å, and opposed in all of the Eu–Eu pairs at 7.86 Å and in none at 8.97 Å. The real crystal's pattern can be another.", "Spin–orbit coupling is added to the collinear state by second variation, and then self-consistently. In r²SCAN the spin moments within atomic spheres are Eu ±6.96 μB. Without spin–orbit coupling, and on a rough k-mesh, the gap is about 0.6 eV. With the coupling, the narrowest in the self-consistent runs is 0.21 eV.", "The spins lie in the plane at right angles to c. Along c they cost 0.47 meV per magnetic atom more, so K = −0.41 MJ/m³.", "In meV per magnetic atom, the energy along a less that along c is made of −0.301 from spin–orbit coupling in second variation, −0.011 from making it self-consistent and −0.160 from the dipolar fields between the atoms (without a sample's shape). Half the change in each element's spin–orbit energy is Ca −0.006, Eu −0.092, Bi −0.152. That splits what two elements cause together equally between them, and would add up to the first part if second order were exact.", "Orbital moments are means over a site's atoms, projected on orthogonalised (Löwdin) atomic orbitals, in second variation, and positive where parallel to the atom's spin.", "The dipolar part is summed over the spin density of the run without spin–orbit coupling. It leaves out each atom's field on itself, taking an atom to be all the points that lie nearest to it. With touching spheres as the atoms, it would be −0.159 meV per magnetic atom, in place of −0.160.", "In its projected form, r²SCAN sees the spin density only along the direction that is being tested, so a tilt of the spins away from that direction has no exchange field.", "The finest k-mesh has 432 points, with a smearing of 0.05 eV. The directions are compared by their free energies at that smearing. The PAW data and the cutoff, of 363 eV, are the defaults of the DFT code.", "The remaining notes are on the crystal's structure and ground state.", "The magnetic order is undecided, since the lowest states are too close to rank with confidence.", "The gap depends on the order: in r²SCAN+rVV10 and on the same k-points, another state, with a net moment of 7.0 μB per formula unit, has a gap that is 0.15 eV narrower."]}, "run_times": {"this_property": ["r²SCAN single point (10 atoms, 54 k-points, spin-polarised): 18 s on 16 vCPUs (Intel Xeon).", "NumPy and SciPy, dipolar sum over the spin density: 6 s on 16 vCPUs (Intel Xeon).", "r²SCAN single point with force-theorem magnetic anisotropy, continued from the converged state, 2 runs (10 atoms, 54 k-points, spin-polarised): 40 s and 99 s (432-point k-mesh for the non-self-consistent bands) on 16 vCPUs (Intel Xeon).", "r²SCAN+SOC single point, 2 runs (10 atoms, 432 k-points, non-collinear): 1.7 to 3.6 min each on 16 vCPUs (Intel Xeon).", "Together these used 2.1 vCPU-hours."]}}